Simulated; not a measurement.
{"formula": "Ca2CuF6", "space_group": "P4_2/mnm", "property": "magnetic ground state among collinear orders", "method": {"name": "r²SCAN+U (U = 3 eV on Cu)", "program": "dft", "known_error": "It can choose the wrong order, or give one to a crystal that really has none, and on three antiferromagnets of divalent Cu in our tests, r²SCAN with a U made the strongest coupling 1.3 to 1.9 times the measured one. Its competing phases and elements may have used any of our builds. Put on one zero, their energies agreed within 0.13 meV per atom in nine of ten, but about one magnetic run in fifty ended in another state."}, "notes": ["The moments are spins alone, and a site's is that within a sphere whose radius is about 0.4 of its atom's shortest bond.", "A label such as F1 counts that element's sites, in the structure's order.", "In our tests on five chlorides and bromides, the gap in r²SCAN with a U was up to 1.5 eV too narrow. We have tested no fluoride, whose gap may be several eV too narrow."], "caution": "Some of these results are doubtful; see the notes after them.", "structure": {"cell": {"a": 4.96, "c": 10.343}, "sites": [["Ca", "4e", 0, 0, 0.334], ["Cu", "2a", 0, 0, 0], ["F", "4f", 0.2761, 0.2761, 0], ["F", "8j", 0.3128, 0.3128, 0.3424]], "relaxed_in": "r²SCAN+U (U = 3 eV on Cu)", "starting_structure": "a calculated one from the Alexandria database"}, "values": {"magnetic_order": "ferromagnetic", "kind_of_order_is_decided_in_this_method": false, "net_moment_μB_per_formula_unit": 1.0, "magnetisation_T": 0.092, "site_moments_μB": {"Cu": 0.83, "F1": 0.04}, "list_of_orders": [{"order": "spins opposed in half of the Cu–Cu pairs at 4.96 Å and half at 6.25 Å", "energy_meV_per_magnetic_atom": -0.2}, {"order": "parallel spins", "energy_meV_per_magnetic_atom": 0}, {"order": "spins opposed in none of the Cu–Cu pairs at 4.96 Å and half at 6.25 Å", "energy_meV_per_magnetic_atom": 0.0}, {"order": "spins opposed in all of the Cu–Cu pairs at 4.96 Å and half at 6.25 Å", "energy_meV_per_magnetic_atom": 0.0}]}, "ground_state": {"method": "r²SCAN+U", "program": "dft", "energy_above_hull_meV_per_atom": 95}, "notes_on_the_results": {"notes": ["By their coarse meshes of k-points, the list's energies can be several meV off.", "The lowest orders that were compared lie within 1 meV per magnetic atom of each other, so in this method the crystal would order only below about 10 K, if at all, unless other pairs of spins couple more strongly.", "Another structure of this formula, one built by analogy with a form of Sr₂CuF₆, in space group Cmce, lies 91 meV per atom below the crystal.", "The magnetic order is undecided, since the lowest states are too close to rank with confidence. One of them has opposed spins and no net moment, and the values are for another.", "No state is clearly lower than this one, of those found from six collinear starts. The list's distances and energies, per Cu, are from rougher runs with fewer k-points, on the structure relaxed from parallel spins. With the full k-points, and relaxed only where that promised a gain, the best other state lies 0.2 meV per Cu lower. That is so slight that parallel spins are shown by convention. The gap depends on the order: in r²SCAN+U and on the same k-points, another state, with opposed spins and no net moment, has a gap that is 0.11 eV wider. The list leaves out further states, from 0.0 up.", "The electrons with a U may settle in several states, and this is the lowest that a search found in this cell."]}}